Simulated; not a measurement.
{"formula": "Ca3Rh2Pd2As4", "space_group": "P-3m1", "property": "Bader charges", "method": {"name": "r²SCAN, with Bader's analysis of the density", "program": "our DFT code", "known_error": "In our tests on over 100 crystals, our DFT code's and VASP's mean charges of an element differed by 0.01 e in the median, and by about 0.3 e at most, in perchlorates, where our DFT code's match a calculation with all the electrons."}, "notes": ["Sites are numbered by element in the order of the structure's list, and are given only where an element's atoms differ by 0.05 e or more.", "A Bader charge is not an oxidation state: in a salt it's usually smaller, and in an alloy it also counts how the atoms share the space.", "Our own script averages the atoms' charges, and gives any maximum of the density on a bond between two like atoms of a non-metal or metalloid to those atoms.", "Electrons between the atoms, as in an electride, count as an atom's unless the density has a maximum there."], "structure": {"cell": {"a": 4.163, "c": 15.082}, "sites": [["Ca", "1a", 0, 0, 0], ["Ca", "2c", 0, 0, 0.2736], ["Rh", "2d", "1/3", "2/3", 0.4394], ["Pd", "2d", "1/3", "2/3", 0.8605], ["As", "2d", "1/3", "2/3", 0.1387], ["As", "2d", "1/3", "2/3", 0.598]], "relaxed_in": "r²SCAN", "starting_structure": "a calculated one from the Alexandria database"}, "values": {"mean_charges_e": {"Ca": 1.45, "Rh": -0.27, "Pd": -0.69, "As": -0.6}, "charges_of_unlike_sites_e": {"As1": -0.82, "As2": -0.39}, "mean_basin_volumes_Å3": {"Ca": 13.8, "Rh": 20.9, "Pd": 23.3, "As": 24.2}}, "ground_state": {"method": "r²SCAN", "program": "our DFT code", "energy_above_hull_meV_per_atom": 36, "magnetic_order": "none"}, "run_times": {"this_property": ["Our DFT code, r²SCAN single point with Bader charges (11 atoms, 576 k-points): 39 s on 4 vCPUs (AMD EPYC)."]}}